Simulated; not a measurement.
{"formula": "Ca3La3(BO3)5", "space_group": "P6_3mc", "property": "infrared spectrum", "method": {"name": "r²SCAN, from the harmonic vibrations at Γ and the Born charges", "program": "dft", "known_error": "In our tests of r²SCAN on 200 measured infrared and Raman lines of 41 crystals, half of the frequencies were within 1.6% and nine in ten within 7%, soft ones worst, but no intensity was compared with a measurement."}, "notes": ["By symmetry, the optical modes are 26E2, seen in Raman spectra alone; 16A1 + 25E1, seen in both Raman and infrared spectra; and 9A2 + 17B1 + 9B2, seen in neither.", "Only a few kinds of bond are examined in naming a mode's motion, so it may also stretch others.", "The lines are at their harmonic, transverse frequencies. Stability away from Γ wasn't calculated. Intensities are areas, averaged over directions and for a mole of the formula as it's written. A relative one has the largest as 100, and is null where symmetry forbids the line. Brackets give the direction of the field that is absorbed. Only the main shares of the kinetic energy are given.", "The remaining notes are on the crystal's structure and ground state.", "The gap in r²SCAN is typically 20 to 30% too narrow, by our tests."], "caution": "Some of these results are doubtful; see the notes after them.", "values": {"infrared_active_lines": 41, "strongest_line_cm-1": 1201, "its_intensity_km_per_mol": 3856, "total_intensity_km_per_mol": 21315, "highest_polar_longitudinal_frequency_cm-1": 1375, "lines": [{"frequency_cm-1": 90, "symmetry": "E2", "relative_intensity": null, "raman_active": true, "kinetic_energy": "La 95%"}, {"frequency_cm-1": 91, "symmetry": "E1 (⊥ c)", "relative_intensity": 0, "raman_active": true, "kinetic_energy": "La 75%"}, {"frequency_cm-1": 96, "symmetry": "A2", "relative_intensity": null, "raman_active": false, "kinetic_energy": "O 54%, La 43%", "motion": "stretches La–O"}, {"frequency_cm-1": 96, "symmetry": "B1", "relative_intensity": null, "raman_active": false, "kinetic_energy": "La 91%"}, {"frequency_cm-1": 100, "symmetry": "E1 (⊥ c)", "relative_intensity": 5, "raman_active": true, "kinetic_energy": "La 75%, O 16%"}, {"frequency_cm-1": 106, "symmetry": "E2", "relative_intensity": null, "raman_active": true, "kinetic_energy": "La 65%, O 18%"}, {"frequency_cm-1": 110, "symmetry": "B2", "relative_intensity": null, "raman_active": false, "kinetic_energy": "La 49%, O 26%, Ca 25%"}, {"frequency_cm-1": 128, "symmetry": "A2", "relative_intensity": null, "raman_active": false, "kinetic_energy": "O 55%, La 39%", "motion": "stretches La–O"}, {"frequency_cm-1": 137, "symmetry": "B2", "relative_intensity": null, "raman_active": false, "kinetic_energy": "O 66%, La 30%", "motion": "turns BO₃ groups"}, {"frequency_cm-1": 139, "symmetry": "E2", "relative_intensity": null, "raman_active": true, "kinetic_energy": "La 68%, O 17%"}, {"frequency_cm-1": 140, "symmetry": "A1 (∥ c)", "relative_intensity": 0, "raman_active": true, "kinetic_energy": "La 46%, Ca 40%"}, {"frequency_cm-1": 144, "symmetry": "B1", "relative_intensity": null, "raman_active": false, "kinetic_energy": "La 86%"}, {"frequency_cm-1": 153, "symmetry": "E1 (⊥ c)", "relative_intensity": 8, "raman_active": true, "kinetic_energy": "O 49%, La 37%", "motion": "stretches La–O"}, {"frequency_cm-1": 154, "symmetry": "A1 (∥ c)", "relative_intensity": 18, "raman_active": true, "kinetic_energy": "O 62%, La 20%, B 15%", "motion": "shifts BO₃ groups"}, {"frequency_cm-1": 156, "symmetry": "E2", "relative_intensity": null, "raman_active": true, "kinetic_energy": "La 34%, O 32%, Ca 29%"}, {"frequency_cm-1": 158, "symmetry": "E1 (⊥ c)", "relative_intensity": 0, "raman_active": true, "kinetic_energy": "O 62%, La 22%", "motion": "stretches La–O"}, {"frequency_cm-1": 159, "symmetry": "E2", "relative_intensity": null, "raman_active": true, "kinetic_energy": "O 68%, Ca 25%", "motion": "stretches La–O"}, {"frequency_cm-1": 159, "symmetry": "A1 (∥ c)", "relative_intensity": 1, "raman_active": true, "kinetic_energy": "La 67%, O 21%"}, {"frequency_cm-1": 160, "symmetry": "B2", "relative_intensity": null, "raman_active": false, "kinetic_energy": "O 95%", "motion": "turns BO₃ groups"}, {"frequency_cm-1": 179, "symmetry": "E2", "relative_intensity": null, "raman_active": true, "kinetic_energy": "Ca 49%, O 40%"}, {"frequency_cm-1": 188, "symmetry": "E1 (⊥ c)", "relative_intensity": 39, "raman_active": true, "kinetic_energy": "O 73%", "motion": "shifts BO₃ groups"}, {"frequency_cm-1": 193, "symmetry": "B1", "relative_intensity": null, "raman_active": false, "kinetic_energy": "O 81%, B 18%", "motion": "shifts BO₃ groups"}, {"frequency_cm-1": 196, "symmetry": "A2", "relative_intensity": null, "raman_active": false, "kinetic_energy": "O 80%", "motion": "turns BO₃ groups"}, {"frequency_cm-1": 199, "symmetry": "E2", "relative_intensity": null, "raman_active": true, "kinetic_energy": "O 65%, Ca 22%"}, {"frequency_cm-1": 202, "symmetry": "A2", "relative_intensity": null, "raman_active": false, "kinetic_energy": "O 59%, Ca 40%", "motion": "turns BO₃ groups"}, {"frequency_cm-1": 203, "symmetry": "E1 (⊥ c)", "relative_intensity": 11, "raman_active": true, "kinetic_energy": "O 74%, Ca 21%", "motion": "stretches La–O"}, {"frequency_cm-1": 207, "symmetry": "B1", "relative_intensity": null, "raman_active": false, "kinetic_energy": "O 71%", "motion": "shifts BO₃ groups"}, {"frequency_cm-1": 212, "symmetry": "E1 (⊥ c)", "relative_intensity": 11, "raman_active": true, "kinetic_energy": "O 74%", "motion": "shifts BO₃ groups"}, {"frequency_cm-1": 213, "symmetry": "E2", "relative_intensity": null, "raman_active": true, "kinetic_energy": "O 82%", "motion": "stretches La–O"}, {"frequency_cm-1": 218, "symmetry": "A1 (∥ c)", "relative_intensity": 14, "raman_active": true, "kinetic_energy": "Ca 60%, O 29%"}, {"frequency_cm-1": 222, "symmetry": "E2", "relative_intensity": null, "raman_active": true, "kinetic_energy": "O 59%, Ca 26%", "motion": "shifts BO₃ groups"}, {"frequency_cm-1": 232, "symmetry": "B2", "relative_intensity": null, "raman_active": false, "kinetic_energy": "O 94%", "motion": "turns BO₃ groups"}, {"frequency_cm-1": 241, "symmetry": "A1 (∥ c)", "relative_intensity": 21, "raman_active": true, "kinetic_energy": "Ca 52%, O 34%"}, {"frequency_cm-1": 243, "symmetry": "B2", "relative_intensity": null, "raman_active": false, "kinetic_energy": "O 47%, Ca 36%"}, {"frequency_cm-1": 244, "symmetry": "E2", "relative_intensity": null, "raman_active": true, "kinetic_energy": "O 68%, B 16%", "motion": "shifts BO₃ groups"}, {"frequency_cm-1": 247, "symmetry": "E1 (⊥ c)", "relative_intensity": 2, "raman_active": true, "kinetic_energy": "O 84%", "motion": "shifts BO₃ groups"}, {"frequency_cm-1": 248, "symmetry": "A2", "relative_intensity": null, "raman_active": false, "kinetic_energy": "O 80%", "motion": "stretches La–O"}, {"frequency_cm-1": 252, "symmetry": "E1 (⊥ c)", "relative_intensity": 0, "raman_active": true, "kinetic_energy": "Ca 54%, O 40%"}, {"frequency_cm-1": 254, "symmetry": "E2", "relative_intensity": null, "raman_active": true, "kinetic_energy": "O 55%, Ca 40%", "motion": "stretches La–O"}, {"frequency_cm-1": 257, "symmetry": "B1", "relative_intensity": null, "raman_active": false, "kinetic_energy": "O 68%, B 22%", "motion": "shifts BO₃ groups"}, {"frequency_cm-1": 260, "symmetry": "E1 (⊥ c)", "relative_intensity": 2, "raman_active": true, "kinetic_energy": "O 82%", "motion": "stretches La–O"}, {"frequency_cm-1": 261, "symmetry": "A1 (∥ c)", "relative_intensity": 1, "raman_active": true, "kinetic_energy": "O 80%"}, {"frequency_cm-1": 278, "symmetry": "B1", "relative_intensity": null, "raman_active": false, "kinetic_energy": "Ca 61%, O 34%"}, {"frequency_cm-1": 278, "symmetry": "E1 (⊥ c)", "relative_intensity": 4, "raman_active": true, "kinetic_energy": "Ca 66%, O 29%"}, {"frequency_cm-1": 279, "symmetry": "B1", "relative_intensity": null, "raman_active": false, "kinetic_energy": "O 54%, Ca 29%", "motion": "shifts BO₃ groups"}, {"frequency_cm-1": 280, "symmetry": "E2", "relative_intensity": null, "raman_active": true, "kinetic_energy": "O 58%, Ca 32%"}, {"frequency_cm-1": 289, "symmetry": "E2", "relative_intensity": null, "raman_active": true, "kinetic_energy": "O 83%", "motion": "turns BO₃ groups"}, {"frequency_cm-1": 293, "symmetry": "B1", "relative_intensity": null, "raman_active": false, "kinetic_energy": "Ca 75%"}, {"frequency_cm-1": 297, "symmetry": "E1 (⊥ c)", "relative_intensity": 9, "raman_active": true, "kinetic_energy": "O 83%", "motion": "turns BO₃ groups"}, {"frequency_cm-1": 302, "symmetry": "A2", "relative_intensity": null, "raman_active": false, "kinetic_energy": "O 91%", "motion": "turns BO₃ groups"}, {"frequency_cm-1": 302, "symmetry": "A1 (∥ c)", "relative_intensity": 0, "raman_active": true, "kinetic_energy": "O 66%, B 28%", "motion": "shifts BO₃ groups"}, {"frequency_cm-1": 306, "symmetry": "B2", "relative_intensity": null, "raman_active": false, "kinetic_energy": "O 98%", "motion": "turns BO₃ groups"}, {"frequency_cm-1": 315, "symmetry": "A1 (∥ c)", "relative_intensity": 0, "raman_active": true, "kinetic_energy": "O 81%"}, {"frequency_cm-1": 331, "symmetry": "E1 (⊥ c)", "relative_intensity": 0, "raman_active": true, "kinetic_energy": "O 72%, Ca 21%"}, {"frequency_cm-1": 339, "symmetry": "E2", "relative_intensity": null, "raman_active": true, "kinetic_energy": "O 90%", "motion": "turns BO₃ groups"}, {"frequency_cm-1": 342, "symmetry": "A2", "relative_intensity": null, "raman_active": false, "kinetic_energy": "O 64%, Ca 28%"}, {"frequency_cm-1": 351, "symmetry": "E2", "relative_intensity": null, "raman_active": true, "kinetic_energy": "O 97%", "motion": "turns BO₃ groups"}, {"frequency_cm-1": 361, "symmetry": "E1 (⊥ c)", "relative_intensity": 35, "raman_active": true, "kinetic_energy": "O 57%, Ca 37%"}, {"frequency_cm-1": 365, "symmetry": "B1", "relative_intensity": null, "raman_active": false, "kinetic_energy": "O 79%"}, {"frequency_cm-1": 374, "symmetry": "E2", "relative_intensity": null, "raman_active": true, "kinetic_energy": "O 71%, B 17%", "motion": "shifts BO₃ groups"}, {"frequency_cm-1": 381, "symmetry": "B2", "relative_intensity": null, "raman_active": false, "kinetic_energy": "O 56%, Ca 36%"}, {"frequency_cm-1": 391, "symmetry": "E1 (⊥ c)", "relative_intensity": 0, "raman_active": true, "kinetic_energy": "O 73%, Ca 18%", "motion": "stretches La–O"}, {"frequency_cm-1": 565, "symmetry": "E2", "relative_intensity": null, "raman_active": true, "kinetic_energy": "O 90%", "motion": "bends BO₃ groups"}, {"frequency_cm-1": 573, "symmetry": "E1 (⊥ c)", "relative_intensity": 0, "raman_active": true, "kinetic_energy": "O 90%", "motion": "bends BO₃ groups"}, {"frequency_cm-1": 585, "symmetry": "E1 (⊥ c)", "relative_intensity": 3, "raman_active": true, "kinetic_energy": "O 90%", "motion": "bends BO₃ groups"}, {"frequency_cm-1": 587, "symmetry": "E2", "relative_intensity": null, "raman_active": true, "kinetic_energy": "O 89%", "motion": "bends BO₃ groups"}, {"frequency_cm-1": 593, "symmetry": "A1 (∥ c)", "relative_intensity": 2, "raman_active": true, "kinetic_energy": "O 89%", "motion": "bends BO₃ groups"}, {"frequency_cm-1": 606, "symmetry": "B1", "relative_intensity": null, "raman_active": false, "kinetic_energy": "O 89%", "motion": "bends BO₃ groups"}, {"frequency_cm-1": 611, "symmetry": "E1 (⊥ c)", "relative_intensity": 0, "raman_active": true, "kinetic_energy": "O 93%", "motion": "bends BO₃ groups"}, {"frequency_cm-1": 616, "symmetry": "E2", "relative_intensity": null, "raman_active": true, "kinetic_energy": "O 91%", "motion": "bends BO₃ groups"}, {"frequency_cm-1": 625, "symmetry": "B2", "relative_intensity": null, "raman_active": false, "kinetic_energy": "O 93%", "motion": "bends BO₃ groups"}, {"frequency_cm-1": 637, "symmetry": "A2", "relative_intensity": null, "raman_active": false, "kinetic_energy": "O 91%", "motion": "bends BO₃ groups"}, {"frequency_cm-1": 637, "symmetry": "E2", "relative_intensity": null, "raman_active": true, "kinetic_energy": "O 94%", "motion": "bends BO₃ groups"}, {"frequency_cm-1": 651, "symmetry": "E1 (⊥ c)", "relative_intensity": 6, "raman_active": true, "kinetic_energy": "O 92%", "motion": "bends BO₃ groups"}, {"frequency_cm-1": 706, "symmetry": "E1 (⊥ c)", "relative_intensity": 24, "raman_active": true, "kinetic_energy": "B 74%, O 26%", "motion": "bends BO₃ groups"}, {"frequency_cm-1": 707, "symmetry": "E2", "relative_intensity": null, "raman_active": true, "kinetic_energy": "B 73%, O 27%", "motion": "bends BO₃ groups"}, {"frequency_cm-1": 720, "symmetry": "B1", "relative_intensity": null, "raman_active": false, "kinetic_energy": "B 73%, O 26%", "motion": "bends BO₃ groups"}, {"frequency_cm-1": 722, "symmetry": "A1 (∥ c)", "relative_intensity": 0, "raman_active": true, "kinetic_energy": "B 76%, O 23%", "motion": "bends BO₃ groups"}, {"frequency_cm-1": 729, "symmetry": "A1 (∥ c)", "relative_intensity": 14, "raman_active": true, "kinetic_energy": "B 77%, O 23%", "motion": "bends BO₃ groups"}, {"frequency_cm-1": 741, "symmetry": "B1", "relative_intensity": null, "raman_active": false, "kinetic_energy": "B 74%, O 25%", "motion": "bends BO₃ groups"}, {"frequency_cm-1": 744, "symmetry": "A1 (∥ c)", "relative_intensity": 0, "raman_active": true, "kinetic_energy": "B 73%, O 27%", "motion": "bends BO₃ groups"}, {"frequency_cm-1": 772, "symmetry": "B1", "relative_intensity": null, "raman_active": false, "kinetic_energy": "B 78%, O 22%", "motion": "bends BO₃ groups"}, {"frequency_cm-1": 907, "symmetry": "A1 (∥ c)", "relative_intensity": 0, "raman_active": true, "kinetic_energy": "O 100%", "motion": "stretches B–O symmetrically"}, {"frequency_cm-1": 909, "symmetry": "B1", "relative_intensity": null, "raman_active": false, "kinetic_energy": "O 99%", "motion": "stretches B–O symmetrically"}, {"frequency_cm-1": 929, "symmetry": "B1", "relative_intensity": null, "raman_active": false, "kinetic_energy": "O 100%", "motion": "stretches B–O symmetrically"}, {"frequency_cm-1": 932, "symmetry": "A1 (∥ c)", "relative_intensity": 0, "raman_active": true, "kinetic_energy": "O 99%", "motion": "stretches B–O symmetrically"}, {"frequency_cm-1": 933, "symmetry": "E2", "relative_intensity": null, "raman_active": true, "kinetic_energy": "O 99%", "motion": "stretches B–O symmetrically"}, {"frequency_cm-1": 935, "symmetry": "E1 (⊥ c)", "relative_intensity": 0, "raman_active": true, "kinetic_energy": "O 99%", "motion": "stretches B–O symmetrically"}, {"frequency_cm-1": 940, "symmetry": "A1 (∥ c)", "relative_intensity": 0, "raman_active": true, "kinetic_energy": "O 100%", "motion": "stretches B–O symmetrically"}, {"frequency_cm-1": 948, "symmetry": "B1", "relative_intensity": null, "raman_active": false, "kinetic_energy": "O 100%", "motion": "stretches B–O symmetrically"}, {"frequency_cm-1": 1196, "symmetry": "E2", "relative_intensity": null, "raman_active": true, "kinetic_energy": "B 76%, O 24%", "motion": "stretches B–O antisymmetrically"}, {"frequency_cm-1": 1201, "symmetry": "E1 (⊥ c)", "relative_intensity": 100, "raman_active": true, "kinetic_energy": "B 76%, O 24%", "motion": "stretches B–O antisymmetrically"}, {"frequency_cm-1": 1220, "symmetry": "A2", "relative_intensity": null, "raman_active": false, "kinetic_energy": "B 75%, O 25%", "motion": "stretches B–O antisymmetrically"}, {"frequency_cm-1": 1233, "symmetry": "B2", "relative_intensity": null, "raman_active": false, "kinetic_energy": "B 75%, O 25%", "motion": "stretches B–O antisymmetrically"}, {"frequency_cm-1": 1234, "symmetry": "E1 (⊥ c)", "relative_intensity": 37, "raman_active": true, "kinetic_energy": "B 75%, O 25%", "motion": "stretches B–O antisymmetrically"}, {"frequency_cm-1": 1265, "symmetry": "E2", "relative_intensity": null, "raman_active": true, "kinetic_energy": "B 73%, O 27%", "motion": "stretches B–O antisymmetrically"}, {"frequency_cm-1": 1292, "symmetry": "E2", "relative_intensity": null, "raman_active": true, "kinetic_energy": "B 73%, O 27%", "motion": "stretches B–O antisymmetrically"}, {"frequency_cm-1": 1300, "symmetry": "E1 (⊥ c)", "relative_intensity": 7, "raman_active": true, "kinetic_energy": "B 74%, O 26%", "motion": "stretches B–O antisymmetrically"}, {"frequency_cm-1": 1305, "symmetry": "A1 (∥ c)", "relative_intensity": 91, "raman_active": true, "kinetic_energy": "B 74%, O 25%", "motion": "stretches B–O antisymmetrically"}, {"frequency_cm-1": 1315, "symmetry": "E1 (⊥ c)", "relative_intensity": 85, "raman_active": true, "kinetic_energy": "B 73%, O 27%", "motion": "stretches B–O antisymmetrically"}, {"frequency_cm-1": 1317, "symmetry": "E2", "relative_intensity": null, "raman_active": true, "kinetic_energy": "B 73%, O 27%", "motion": "stretches B–O antisymmetrically"}, {"frequency_cm-1": 1341, "symmetry": "B1", "relative_intensity": null, "raman_active": false, "kinetic_energy": "B 73%, O 27%", "motion": "stretches B–O antisymmetrically"}]}, "structure": {"cell": {"a": 10.52, "c": 6.393}, "sites": [["Ca", "6c", 0.473, 0.527, 0], ["La", "6c", 0.1563, 0.8437, 0.3202], ["B", "2a", 0, 0, 0.4852], ["B", "2b", "1/3", "2/3", 0.3355], ["B", "6c", 0.1989, 0.8011, 0.7863], ["O", "6c", 0.0754, 0.9246, 0.9786], ["O", "6c", 0.2265, 0.7735, 0.9839], ["O", "6c", 0.4096, 0.5904, 0.3351], ["O", "12d", 0.0724, 0.3738, 0.685]], "relaxed_in": "r²SCAN", "starting_structure": "a measured one from the Crystallography Open Database"}, "ground_state": {"method": "r²SCAN", "program": "dft", "energy_above_hull_meV_per_atom": 0, "magnetic_order": "none"}, "notes_on_the_results": {"notes": ["The second strongest line, at 1305 cm⁻¹, is 91% as strong as the strongest, so a small error could make them change places.", "The Born charges, as means over directions and each element's atoms, are 2.49 for Ca, 4.05 for La, 2.09 for B and −2.00 for O. A line's dipole needn't follow from the mean Born charges, since their principal values run from 0.45 to 2.92 for B and from −2.73 to −1.22 for O."]}, "run_times": {"this_property": ["r²SCAN DFPT Γ-point phonons, permittivity and Born charges with their ground state (52 atoms, 36 k-points, further k-points of its own for the field's response): 6.3 min on 16 vCPUs (AMD EPYC)."]}}